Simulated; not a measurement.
{"formula": "C13H22O5", "space_group": "P-1", "property": "Bader charges", "method": {"name": "r²SCAN+rVV10, with Bader's analysis of the density", "program": "our DFT code", "known_error": "In our tests on over 100 crystals, our DFT code's and VASP's mean charges of an element differed by 0.01 e in the median, and by about 0.3 e at most, in perchlorates, where our DFT code's match a calculation with all the electrons."}, "notes": ["Sites are numbered by element in the order of the structure's list, and are given only where an element's atoms differ by 0.05 e or more.", "A Bader charge is not an oxidation state: in a salt it's usually smaller, and in an alloy it also counts how the atoms share the space.", "Our own script averages the atoms' charges, and gives any maximum of the density on a bond between two like atoms of a non-metal or metalloid to those atoms.", "The remaining notes are on the crystal's structure and ground state.", "In a crystal of molecules, the gap in r²SCAN+rVV10 was typically 35 to 45% narrower than by G₀W₀ in our tests."], "structure": {"cell": {"a": 9.103, "b": 9.433, "c": 9.41, "alpha": 95.12, "beta": 116.69, "gamma": 114.44}, "sites": [["C", "2i", 0.0099, 0.1717, 0.0776], ["C", "2i", 0.0177, 0.336, 0.0864], ["C", "2i", 0.1641, 0.9264, 0.4641], ["C", "2i", 0.206, 0.4731, 0.2421], ["C", "2i", 0.2232, 0.2599, 0.3756], ["C", "2i", 0.2353, 0.4261, 0.3998], ["C", "2i", 0.2356, 0.8118, 0.5304], ["C", "2i", 0.3199, 0.1086, 0.5586], ["C", "2i", 0.2885, 0.4805, 0.8226], ["C", "2i", 0.3297, 0.8593, 0.7226], ["C", "2i", 0.3914, 0.7402, 0.7853], ["C", "2i", 0.4182, 0.1507, 0.749], ["C", "2i", 0.4956, 0.0375, 0.8064], ["H", "2i", -0.0025, 0.6406, 0.0297], ["H", "2i", 0.0469, 0.9063, 0.4825], ["H", "2i", 0.0512, 0.9557, 0.2458], ["H", "2i", 0.1021, 0.6704, 0.9076], ["H", "2i", 0.1211, 0.1741, 0.0585], ["H", "2i", 0.1288, 0.9317, 0.0231], ["H", "2i", 0.1242, 0.4158, 0.4231], ["H", "2i", 0.1156, 0.6842, 0.4659], ["H", "2i", 0.2101, 0.5912, 0.256], ["H", "2i", 0.1551, 0.3772, 0.7948], ["H", "2i", 0.2218, 0.8489, 0.7508], ["H", "2i", 0.3242, 0.4892, 0.2271], ["H", "2i", 0.3153, 0.1381, 0.7847], ["H", "2i", 0.332, 0.2621, 0.3515], ["H", "2i", 0.34, 0.8201, 0.4983], ["H", "2i", 0.374, 0.5182, 0.5124], ["H", "2i", 0.3461, 0.4392, 0.7595], ["H", "2i", 0.4247, 0.1353, 0.5214], ["H", "2i", 0.3923, 0.5364, 0.9583], ["H", "2i", 0.4011, 0.9504, 0.2286], ["H", "2i", 0.4277, 0.9279, 0.0561], ["H", "2i", 0.5331, 0.28, 0.8097], ["O", "2i", 0.039, 0.1365, 0.2314], ["O", "2i", 0.0967, 0.8819, 0.2891], ["O", "2i", 0.2436, 0.2159, 0.5173], ["O", "2i", 0.243, 0.6, 0.7593], ["O", "2i", 0.4471, 0.235, 0.1484]], "relaxed_in": "r²SCAN+rVV10", "starting_structure": "a measured one from the Crystallography Open Database"}, "values": {"mean_charges_e": {"C": 0.35, "H": 0.06, "O": -1.17}, "charges_of_unlike_sites_e": {"C1": 0.44, "C2": 0.02, "C3": 0.53, "C4": 0.02, "C5": 1.02, "C6": 0.01, "C7": 0.01, "C8": 0.48, "C9": 0.39, "C10": 0.03, "C11": 1.61, "C12": 0.02, "C13": 0.02, "H1": 0.03, "H2": 0.04, "H3": 0.61, "H4": 0.01, "H5": 0.04, "H6": 0.06, "H7": 0.03, "H8": 0.03, "H9": 0.01, "H10": 0.1, "H11": 0.06, "H12": 0.0, "H13": 0.03, "H14": 0.04, "H15": 0.0, "H16": 0.01, "H17": 0.07, "H18": 0.01, "H19": 0.04, "H20": 0.02, "H21": 0.0, "H22": 0.01, "O1": -1.11, "O2": -1.18, "O3": -1.15, "O4": -1.16, "O5": -1.24}, "mean_basin_volumes_Å3": {"C": 7.3, "H": 6.3, "O": 15.1}}, "ground_state": {"method": "r²SCAN+rVV10", "program": "our DFT code", "energy_above_hull_meV_per_atom": 144, "magnetic_order": "none"}, "notes_on_the_results": {"notes": ["The remaining notes are on the crystal's structure and ground state.", "Its volume ends 10% smaller than in the measured structure from which it began. The calculation leaves out thermal and zero-point expansion."]}, "run_times": {"this_property": ["Our DFT code, r²SCAN+rVV10 single point with Bader charges (80 atoms, 4×4×4 k-mesh): 85 s on 16 vCPUs (Intel Xeon)."]}}